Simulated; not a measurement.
{"formula": "YScPt", "space_group": "P-62m", "property": "plasma frequency and Fermi velocity", "method": {"name": "r²SCAN", "program": "The DFT code and BoltzTraP2 26.3.1", "known_error": "In our tests on 28 metals, its plasma frequencies missed the measured ones by 13% in the median and were mostly too high, most of all in the magnets Fe and FeSn, at 1.7 and 2.6 times the measured."}, "notes": ["BoltzTraP2 interpolated the bands from 1400 irreducible k-points. The sums over the Fermi surface are at 300 K, without spin–orbit coupling. The plasma frequency is Drude's, unscreened. All electrons are taken to have one mean free path λ, which isn't calculated. Correlations that make electrons heavier are left out."], "caution": "The crystal's structure or ground state is in some doubt; see the notes after the results.", "values": {"plasma_frequency_eV": 2.36, "rms_fermi_velocity_1e5_m_per_s": 2.15, "resistivity_times_mean_free_path_1e-16_ohm_m2": 23.0, "lowest_plasma_frequency_eV": 1.59, "highest_plasma_frequency_eV": 3.42, "resistivity_times_mean_free_path_along_best_axis_1e-16_ohm_m2": 12.8, "resistivity_times_mean_free_path_along_worst_axis_1e-16_ohm_m2": 38.1}, "structure": {"cell": {"a": 7.088, "c": 4.674}, "sites": [["Y", "3f", 0.4107, 0, 0], ["Sc", "3g", 0.7429, 0, 0.5], ["Pt", "1a", 0, 0, 0], ["Pt", "2d", "1/3", "2/3", 0.5]], "relaxed_in": "r²SCAN", "starting_structure": "a calculated one from the Alexandria database"}, "ground_state": {"method": "r²SCAN", "program": "dft", "energy_above_hull_meV_per_atom": 29, "magnetic_order": "none"}, "notes_on_the_results": {"notes": ["The plasma frequency is 1.59 eV in the ab plane and 3.42 along c, with a root mean square of 2.36. On their own k-mesh, these sums have 1.05 states per eV and atom at the Fermi level.", "The resistivity times λ is 38.1 × 10⁻¹⁶ Ω m² in the ab plane and 12.8 along c, with a harmonic mean of 23.0.", "The remaining notes are on the crystal's structure and ground state.", "The crystal lies 29 meV per atom above another structure of this formula, one from our own calculations in space group Pnma."]}, "run_times": {"this_property": ["r²SCAN single point with band energies (9 atoms, 324 k-points, bands at 48 k-points): 21 s on 4 vCPUs (AMD EPYC).", "r²SCAN single point with band energies, 8 runs (9 atoms, 324 k-points): from 11 s (bands at 112 k-points) to 49 s (bands at 1,400 k-points) on 16 vCPUs (AMD EPYC), summing to 3.3 min.", "BoltzTraP2, band interpolation and Boltzmann transport, 5 runs (9 atoms, 7 bands): from 3 s (48 irreducible k-points) to 21 s (1,400 irreducible k-points) on 4 vCPUs (AMD EPYC), summing to 37 s.", "Together these used 57 vCPU-minutes."]}}